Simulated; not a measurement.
{"step": "Mo(NH2)F6* → Mo(HF)(NH)F5*", "face": "β-Mo₂N(001)", "about": "Part of a network of reactions for the thermal atomic layer deposition of Mo2N on itself. The slab was cut from the crystal at rev-vdW-DF2's lattice (a = 4.244, c = 7.987 Å), and is 10.3 Å thick, with its lowest 67% of atoms held and Mo and N outermost. In rev-vdW-DF2 it had the lowest surface energy of 12 endings with the film's own formula, of 8 low-index faces that aren't polar, each in its smallest cell. In rev-vdW-DF2's tests of this slab with Cl, CO and an adatom, a finer k-mesh than the energies' moved an energy of adsorption by up to 0.03 eV (1.3%), a wider cell (where the site was the same) by 0.01 eV (0.4%), and more held layers by 0.01 eV (0.6%), where the percentages are of those energies' mean size. In rev-vdW-DF2 3.5% of the bulk crystal's phonon modes are imaginary, down to 125i cm⁻¹, so it may distort, though this slab didn't. By that functional's static energies this ending would take up more N wherever the film is stable, so a lone fragment here binds to a face that would probably be partly covered. Vibrations are taken on a rigid slab, so by the reduced mass the stretch of a bond to one of its N, other than H's, can be a quarter or more too low. The film is taken to be this form of the crystal, though it may grow in another, or be amorphous.", "method": "Plane-wave PAW DFT in our DFT code. rev-vdW-DF2 made the structures and vibrations, from starts that learned potentials proposed, and r²SCAN+rVV10, optB88-vdW and RPBE are single points on those structures. optB88-vdW is close kin to rev-vdW-DF2, so their agreement shows little, and RPBE has no dispersion, so it binds large fragments too weakly. A star marks what is adsorbed. Each fragment is alone in its cell on a clean face, where a film that grows is crowded and rough. Energies are electronic, with no zero-point energy unless they say so. The slab is Mo72N36, with its lowest 72 atoms held, in a cell of 1.08 nm² by 27.5 Å, with a dipole correction. Its k-mesh is 2×2 shifted for structures and 3×3 shifted for energies, which are extrapolated from a Gaussian smearing of 0.2 eV. Each energy had a search for lower electronic states. rev-vdW-DF2's also tested for a magnet, and the other methods have spin only where it found one. Wavenumbers are with the slab held still, so by the reduced mass the stretch of a bond to one of its atoms is too low, by up to about half where that atom is much the lighter. Reactants and products are each at their lowest found, and apart, from runs that aren't among those timed here. Atoms count as bonded within 1.22 times the sum of their covalent radii plus 0.1 Å, and hollows of different stacking aren't told apart.", "search": "The learned potential PET-MAD began 18 scans and 40 guesses with the bonds half made, and refined the lowest, which it also tried at 24 other places. Another learned potential climbed from 32 copies of the lowest tops. DFT tried 1 of the lowest paths, and a lower one may exist. Moves between sites and conformers are taken to be faster than the step. One calculator jumped between all these structures, which is the likely cause of any warning on its trajectory's energy.", "known_errors": ["Against 15 barriers of small molecules on Ru, Rh, Ir and NiAl, derived from measurements (three are those of functionals that match molecular beams, one of them RPBE), the mean absolute error was 0.41 eV (46% of the mean size) in rev-vdW-DF2, 0.50 (55%) in r²SCAN+rVV10, 0.35 (39%) in optB88-vdW and 0.16 (18%) in RPBE. On average rev-vdW-DF2 put the 7 from the gas 0.56 eV (77%) too low, the 5 splittings on the surface 0.29 eV (31%) too low and the 3 recombinations 0.28 eV (22%) too high. In rev-vdW-DF2, 29 differences between them of over 0.2 eV (0.87 on average) were 58% off, and 86% had the right sign. So rev-vdW-DF2 missed our pass mark (0.2 eV and 25%, with differences under 50% off and 85% right in sign). RPBE met it. Trends between faces are barely tested. No measured case had a halogen, a precursor or a large ligand, or was on Mo or a silicide.", "In all 26 whole reactions that were checked against tabulated enthalpies (of metal halides, carbonyls and RuO₄), all four methods put the way from the gaseous precursor to the film too far uphill, by a mean 1.6 to 1.9 eV a molecule (47% to 57% of the mean size). Their spread doesn't show this error, and how it's shared among the steps is unknown.", "A random 162 steps were searched again on PET-MAD alone, about three times as hard and from another seed. In rev-vdW-DF2 its top was over 0.1 eV lower (about 14% of a typical barrier) in 24, and that much higher in 11. Only 10 of the lower ones were converged saddles that lead to the products, and those were at most 0.5 eV lower.", "As a test of the program alone, VASP made r²SCAN+rVV10 single points on the same structures for 1099 steps of smaller fragments without spin. Its barriers differed from our DFT code's by a mean 0.004 eV (0.6% of their mean size), and by at most 0.03."], "outcome": "On the lowest proposed path DFT couldn't converge this step's saddle, so the barrier is only an estimate, which may be too high or too low. The top is no stationary point: DFT relaxed it with its reacting coordinates held where PET-MAD's path was highest, and with springs on any other bond within the adsorbate that was about to part. ", "reaction_energy_eV": {"rev-vdW-DF2": 0.68, "r²SCAN+rVV10": 0.71, "optB88-vdW": 0.7, "RPBE": 0.59, "range": "0.12 eV, 18% of their mean size (0.03 eV without RPBE)", "signs": "agree"}, "in_rev-vdW-DF2": {"apart": {"Mo(NH2)F6*": "F to 1 Mo (×3); N to 1 Mo", "Mo(HF)(NH)F5*": "F to 1 Mo (×3); N to 1 Mo"}, "at_the_top": {"bonds_to_the_slab_Å": {"Mo1–Mo(s)": [3.31, 3.34], "F4–Mo(s)": [2.12], "F5–Mo(s)": [2.03], "F6–Mo(s)": [2.04], "N8–Mo(s)": [2.04]}, "own_bonds_Å": {"Mo1–F2": 1.89, "Mo1–F3": 2.42, "Mo1–F4": 2.1, "Mo1–F5": 2.09, "Mo1–F6": 2.12, "Mo1–F7": 1.87, "Mo1–N8": 2.02}, "bader_charge_e": -1.66, "bader_charges_e": {"Mo1": 2.38, "F2": -0.56, "F3": -0.69, "F4": -0.68, "F5": -0.67, "F6": -0.67, "F7": -0.55, "N8": -1.21}, "work_function_eV": {"clean": 4.15, "with_it": 5.87}, "d_band_centre_of_the_bonded_atoms_when_clean_eV": -0.3, "moment_of_the_cell_μB": 0.9, "largest_move_of_a_slab_atom_Å": 0.12}}, "doubts": ["Some of these results are doubtful; see the notes after them."], "notes_on_the_results": {"doubts": ["Mo(NH2)F6* has a moment in r²SCAN+rVV10 that differs from rev-vdW-DF2's by over 2 μB, so that energy may include the slab's own magnetism.", "Mo(HF)(NH)F5* has a moment in r²SCAN+rVV10 that differs from rev-vdW-DF2's by over 2 μB, so that energy may include the slab's own magnetism.", "The top has a moment in r²SCAN+rVV10 that differs from rev-vdW-DF2's by over 2 μB, so that energy may include the slab's own magnetism."]}, "run_times": ["a search for a fragment's poses with the learned potential PET-MAD (118 atoms): 1,110 s on 16 vCPUs (Intel Xeon).", "a search for a step's saddles with the learned potential PET-MAD (118 atoms): 2,330 s on 16 vCPUs (Intel Xeon).", "rev-vdW-DF2 search for a saddle and its ends in our DFT code, with the learned potential PET-MAD choosing the steps, 2 runs (118 atoms): 1,822 to 6,325 s each on 16 vCPUs (AMD EPYC, Intel Xeon).", "rev-vdW-DF2 relaxation of a slab in our DFT code (108 atoms): 56 s on 16 vCPUs (AMD EPYC).", "rev-vdW-DF2 single point on a slab in our DFT code, with a search for lower electronic states, 2 runs (108 atoms): 31 to 1,487 s each on 16 vCPUs (AMD EPYC, Intel Xeon).", "r²SCAN+rVV10 single point on a slab in our DFT code, with a search for lower electronic states (108 atoms): 227 s on 16 vCPUs (AMD EPYC).", "optB88-vdW single point on a slab in our DFT code, with a search for lower electronic states (108 atoms): 95 s on 16 vCPUs (Intel Xeon).", "RPBE single point on a slab in our DFT code, with a search for lower electronic states (108 atoms): 122 s on 16 vCPUs (Intel Xeon).", "searches for saddles and their ends with a learned potential, and not DFT (118 atoms): 42 s on one shared H100.", "rev-vdW-DF2 single point on a slab in our DFT code, with a search for lower electronic states (118 atoms): 470 s on 32 vCPUs (Intel Xeon).", "r²SCAN+rVV10 single point on a slab in our DFT code, with a search for lower electronic states (118 atoms): 6,740 s on 32 vCPUs (Intel Xeon).", "optB88-vdW single point on a slab in our DFT code, with a search for lower electronic states (118 atoms): 716 s on 32 vCPUs (Intel Xeon).", "RPBE single point on a slab in our DFT code, with a search for lower electronic states (118 atoms): 238 s on 32 vCPUs (AMD EPYC).", "rev-vdW-DF2 force constants of an adsorbate by finite differences in our DFT code, 2 runs (118 atoms): 1,035 to 1,128 s each on 16 vCPUs (AMD EPYC)."]}